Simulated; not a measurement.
{"formula": "CsKNaH3", "space_group": "P2_1/m", "property": "relaxed structure and formation energy", "method": {"name": "r²SCAN", "program": "dft", "known_error": "On compounds other than oxides and halides in our tests, it missed measured formation enthalpies by 0.06 eV per atom and volumes by 1.6% on average. Its competing phases and elements may have used any of our builds. Put on one zero, their energies agreed within 0.13 meV per atom in nine of ten, but about one magnetic run in fifty ended in another state."}, "notes": ["A learned potential took the relaxation's first steps, and DFT finished it. No distortion of lower symmetry was looked for, except any that an order of spins or orbitals brings, so the crystal may be unstable against one.", "The hull is built from a list of measured and predicted phases of these elements, in the same method. Most of those were relaxed by a learned potential and then loosely by DFT, which in a few left the potential's cell as it was.", "The formation energy leaves out zero-point energy, which matters with so much hydrogen.", "A label such as H1 counts that element's sites, in the structure's order.", "The formation energy is relative to bcc Cs, bcc K, bcc Na and H₂ molecules.", "Our list of phases has no other structure of this formula, so none was compared.", "The gap in r²SCAN is typically 20 to 30% too narrow, by our tests."], "structure": {"cell": {"a": 6.867, "b": 4.118, "c": 9.638, "beta": 101.63}, "sites": [["Cs", "2e", 0.1569, 0.25, 0.1811], ["K", "2e", 0.7372, 0.25, 0.4431], ["Na", "2e", 0.3773, 0.25, 0.8573], ["H", "2e", 0.0691, 0.25, 0.6725], ["H", "2e", 0.5373, 0.25, 0.6694], ["H", "2e", 0.6885, 0.25, 0.0464]], "relaxed_in": "r²SCAN", "before_relaxation": {"source": "a calculated one from the Alexandria database", "space_group": "P2_1/m", "cell": {"a": 6.836, "b": 4.104, "c": 9.679, "beta": 101.54}, "sites": [["Cs", "2e", 0.1573, 0.25, 0.1822], ["K", "2e", 0.7369, 0.25, 0.4434], ["Na", "2e", 0.3765, 0.25, 0.8574], ["H", "2e", 0.068, 0.25, 0.6721], ["H", "2e", 0.5382, 0.25, 0.6698], ["H", "2e", 0.691, 0.25, 0.045]]}}, "values": {"formation_energy_eV_per_atom": -0.259, "energy_above_hull_meV_per_atom": 21, "cohesive_energy_eV_per_atom": 1.86, "band_gap_eV": 3.31, "gap_is_direct": false, "least_direct_gap_eV": 3.48, "density_g_per_cm3": 2.46, "volume_Å3_per_atom": 22.25, "magnetic_order": "none", "dimensions_of_bonding": 3, "is_polar": false, "nearest_neighbours_Å": {"Na–H": 2.3, "K–H": 2.8, "Cs–H": 3.08}, "neighbours": {"Cs": "7 H at 3.08 to 3.33 Å", "K": "6 H (3 at 2.80, 1 at 2.84 and 2 at 2.85 Å) [KH₆ trigonal prism]", "Na": "5 H at 2.30 to 2.51 Å [NaH₅ trigonal bipyramid]", "H1": "1 Na at 2.48 Å, 3 K (2 at 2.80 and 1 at 2.84 Å) and 2 Cs at 3.09 Å", "H2": "1 Na at 2.30 Å, 3 K (1 at 2.80 and 2 at 2.85 Å) and 2 Cs at 3.08 Å", "H3": "3 Na (2 at 2.34 and 1 at 2.51 Å) and 3 Cs (1 at 3.22 and 2 at 3.33 Å)"}, "shortest_distances_of_other_pairs_Å": {"K–Na": 3.51, "Na–Na": 3.58, "Cs–Na": 3.73}, "lowest_mixture_of_other_formulas": [{"formula": "CsH", "space_group": "Fm-3m", "share_of_atoms": 0.333, "formation_energy_eV_per_atom": -0.26, "structure_is_from": "the Materials Project"}, {"formula": "KH", "space_group": "Fm-3m", "share_of_atoms": 0.333, "formation_energy_eV_per_atom": -0.292, "structure_is_from": "the Materials Project"}, {"formula": "NaH", "space_group": "Fm-3m", "share_of_atoms": 0.333, "formation_energy_eV_per_atom": -0.288, "structure_is_from": "the Materials Project"}], "energy_above_that_mixture_meV_per_atom": 21}, "notes_on_the_results": {"notes": ["Through its 5 H, Na shares edges with 2 Na, and corners with 2 Na (Na–H–Na 123°). That count leaves out Cs and K.", "No moments survive from a start with parallel spins.", "The band gap is indirect, from the zone-boundary point k = (0.5, 0, −0.5) to the zone-boundary point k = (0, 0, 0.5). The least direct gap lies at the zone-boundary point k = (0, 0, 0.5). Here k is in the reciprocal axes of the conventional cell."]}, "run_times": {"relaxation_and_ground_state": ["The learned potential PET-MAD, first guess at the structure, which DFT may not use (12 atoms): 11 s on 4 vCPUs (Intel Xeon).", "r²SCAN single point, 2 runs (12 atoms): 12 s (36 k-points, spin-polarised) and 16 s (144 k-points) on 4 vCPUs (Intel Xeon).", "r²SCAN relaxation (12 atoms, 36 k-points, 5 steps): 15 s on 4 vCPUs (Intel Xeon).", "r²SCAN single point with band energies (12 atoms, 36 k-points, bands at 97 k-points): 5 s on 16 vCPUs (Intel Xeon).", "r²SCAN single point with band energies, 2 runs (12 atoms, 36 k-points): 9 s (bands at 21 k-points) and 9 s (bands at 11 k-points) on 4 vCPUs (Intel Xeon).", "Together these used 6.1 vCPU-minutes."]}}